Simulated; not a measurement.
{"formula": "CrRh3", "space_group": "Pmmn", "property": "Bader charges", "method": {"name": "r²SCAN, with Bader's analysis of the density", "program": "our DFT code", "known_error": "In our tests on over 100 crystals, our DFT code's and VASP's mean charges of an element differed by 0.01 e in the median, and by about 0.3 e at most, in perchlorates, where our DFT code's match a calculation with all the electrons."}, "notes": ["A Bader charge is not an oxidation state: in a salt it's usually smaller, and in an alloy it also counts how the atoms share the space.", "Our own script averages the atoms' charges, and gives any maximum of the density on a bond between two like atoms of a non-metal or metalloid to those atoms.", "Electrons between the atoms, as in an electride, count as an atom's unless the density has a maximum there.", "The remaining notes are on the crystal's structure and ground state.", "r²SCAN puts the magnetic metals Cr, Fe and Co too low in energy beside many of their compounds, so one that has been made can seem unstable, most of all where that element is among its competing phases.", "r²SCAN can give a metal moments that are too large, or that the real one lacks, and can choose the wrong order."], "structure": {"origin_choice": 2, "cell": {"a": 4.292, "b": 5.392, "c": 4.682}, "sites": [["Cr", "2a", 0.25, 0.25, 0.1699], ["Rh", "2b", 0.25, 0.75, 0.165], ["Rh", "4e", 0.25, 0.0024, 0.6682]], "relaxed_in": "r²SCAN", "starting_structure": "a calculated one from the Alexandria database"}, "values": {"mean_charges_e": {"Cr": 0.99, "Rh": -0.33}, "mean_basin_volumes_Å3": {"Cr": 9.6, "Rh": 14.8}}, "ground_state": {"method": "r²SCAN", "program": "our DFT code", "energy_above_hull_meV_per_atom": 46, "magnetic_order": "antiferromagnetic"}, "notes_on_the_results": {"notes": ["The remaining notes are on the crystal's structure and ground state.", "The crystal lies 46 meV per atom above another structure of this formula, one from the Materials Project in space group Pm-3m."]}, "run_times": {"this_property": ["Our DFT code, r²SCAN single point with Bader charges (16 atoms, 392 k-points, spin-polarised): 58 s on 16 vCPUs (Intel Xeon)."]}}